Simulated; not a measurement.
{"formula": "Ba4SeS3", "space_group": "P2/m", "property": "Bader charges", "method": {"name": "r²SCAN+rVV10, with Bader's analysis of the density", "program": "our DFT code", "known_error": "In our tests on over 100 crystals, our DFT code's and VASP's mean charges of an element differed by 0.01 e in the median, and by about 0.3 e at most, in perchlorates, where our DFT code's match a calculation with all the electrons."}, "notes": ["A Bader charge is not an oxidation state: in a salt it's usually smaller, and in an alloy it also counts how the atoms share the space.", "Our own script averages the atoms' charges, and gives any maximum of the density on a bond between two like atoms of a non-metal or metalloid to those atoms.", "The remaining notes are on the crystal's structure and ground state.", "The gap in r²SCAN+rVV10 is typically 20 to 30% too narrow, by our tests."], "caution": "The crystal's structure or ground state is in some doubt; see the notes after the results.", "structure": {"cell": {"a": 7.65, "b": 4.412, "c": 7.815, "beta": 90.03}, "sites": [["Ba", "2m", 0.3375, 0, 0.2501], ["Ba", "2n", 0.1704, 0.5, 0.7427], ["Se", "1a", 0, 0, 0], ["S", "1c", 0, 0, 0.5], ["S", "1e", 0.5, 0.5, 0], ["S", "1h", 0.5, 0.5, 0.5]], "relaxed_in": "r²SCAN+rVV10", "starting_structure": "a calculated one from the Open Quantum Materials Database"}, "values": {"mean_charges_e": {"Ba": 1.44, "Se": -1.4, "S": -1.45}, "mean_basin_volumes_Å3": {"Ba": 28.7, "Se": 40.0, "S": 36.3}}, "ground_state": {"method": "r²SCAN+rVV10", "program": "our DFT code", "energy_above_hull_meV_per_atom": 71, "magnetic_order": "none"}, "notes_on_the_results": {"notes": ["The remaining notes are on the crystal's structure and ground state.", "Another structure of this formula, one from Alexandria in space group Cmmm, lies 66 meV per atom below the crystal."]}, "run_times": {"this_property": ["Our DFT code, r²SCAN+rVV10 single point with Bader charges (8 atoms, 168 k-points): 22 s on 4 vCPUs (AMD EPYC)."]}}